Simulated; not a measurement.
{"formula": "Cu2In2SeS3", "space_group": "C2", "property": "point defect", "of": {"defect": "In on Cu's site"}, "method": {"name": "HSE06 supercell at one k-point, with the atoms held where r²SCAN left them after a search in PBEsol, and corrected for its size", "program": "VASP 6.6.1, with our DFT code for the band gap and the permittivities, and pydefect 0.10.1 for the correction", "known_error": "This sort of defect wasn't checked systematically, but donors' levels deeper than 0.1 eV were 0.3 eV from measured ones on average, and anion vacancies' 0.5 eV."}, "notes": ["Only the nearest neighbours are listed, so longer bonds may be left out.", "A shallow level's depth isn't the hybrid's own, since the model takes its mass and permittivity from the study in r²SCAN.", "The remaining notes are on the crystal's structure and ground state.", "r²SCAN puts Cu's and Ag's filled d levels too high, so such a compound's gap is typically 0.6 to 1.1 eV too narrow, and can close."], "caution": "Some of these results are doubtful; see the notes after them.", "values": {"host_band_gap_eV": 1.09, "stable_charges": [2, 1, 0], "further_charges_may_be_stable": true, "transition_levels": [{"charges": "+2/+1", "above_valence_band_eV": 1.04, "below_conduction_band_eV": 0.04, "kind": "shallow donor"}, {"charges": "+1/0", "above_valence_band_eV": 1.08, "below_conduction_band_eV": 0.01, "kind": "shallow donor"}]}, "structure": {"cell": {"a": 12.565, "b": 5.593, "c": 5.586, "beta": 116.28}, "sites": [["Cu", "4c", 0.1324, 0, 0.3984], ["In", "4c", 0.1263, 0.4805, 0.8717], ["Se", "2a", 0, 0.7727, 0], ["S", "2b", 0, 0.2086, 0.5], ["S", "4c", 0.25, 0.7368, 0.7243]], "relaxed_in": "r²SCAN", "starting_structure": "a calculated one from the Open Quantum Materials Database"}, "ground_state": {"method": "r²SCAN", "program": "our DFT code", "energy_above_hull_meV_per_atom": 3, "magnetic_order": "none"}, "notes_on_the_results": {"notes": ["Charges from +2 to 0 were calculated, in a supercell of 48 atoms whose images lie 10.5 Å apart. There, at one mean-value k-point, away from Γ, VASP relaxed ten defect structures with PBEsol, and then, with r²SCAN, the best at each charge that the defect held. A relaxation stops, often at its first step in the second functional, once it is predicted to gain under 4 meV more in the first or 8 meV in the second, and that gain is counted. One that runs out of steps may have up to 50 meV left. The size correction (after Kumagai and Oba) uses a static permittivity of 11.1 to 11.9 by axis, from our DFT code's perturbation theory with r²SCAN. That functional gives this crystal a direct gap of only 0.29 eV, so the permittivity is a rough one, from a coarse k-mesh that avoids the points of high symmetry.", "VASP then ran HSE06 on three of the defect's structures and on the perfect cell, with the atoms held. Those are the states that were stable in r²SCAN or might become so, and the hybrid hasn't tested any other charge. The valence-band top is the perfect cell's highest level, moved by r²SCAN's step from its k-point to the true top, and the gap of 1.1 eV is HSE06's by our DFT code.", "As the Fermi level rises through the gap, the defect's charge goes from +2 to +1, then 0. (+2/+1) is shallow: no deeper state of its electron was found, and a hydrogen-like model with a calculated band mass of 0.11 free-electron masses binds it by roughly 0.044 eV. (+1/0) is shallow: no deeper state of its electron was found, and a hydrogen-like model with a calculated band mass of 0.11 free-electron masses binds it by roughly 0.011 eV. No negative state was found to be stable in the gap.", "Counting from the valence-band top, the study from r²SCAN's energies, in the same gap, has (+2/+1) shallow, about 0.044 eV from the conduction-band bottom by a hydrogen-like model; (+1/0) shallow, about 0.011 eV from the conduction-band bottom by a hydrogen-like model.", "At a charge of +2, it has 3 S at 2.49 Å and 1 Se at 2.60 Å, where Cu had 3 S at 2.30 Å and 1 Se at 2.46 Å.", "No run was made at a negative charge, since the search stops where PBEsol shows no level of the defect's own for more electrons, so such a state isn't ruled out."]}, "run_times": {"this_property": ["Our DFT code, r²SCAN single point (8 atoms, 48 k-points): 8 s on 4 vCPUs (AMD EPYC).", "Our DFT code, HSE06 single point (8 atoms, 100 k-points): 77 s on 16 vCPUs (AMD EPYC).", "Our DFT code, r²SCAN single point with band energies (8 atoms, 135 k-points, bands at 4 k-points): 17 s on 4 vCPUs (AMD EPYC).", "Our DFT code, r²SCAN DFPT permittivity and Born charges with their ground state (8 atoms, 48 k-points): 1.9 min on 16 vCPUs (AMD EPYC).", "Our DFT code, r²SCAN DFPT Γ-point phonons with their ground state (8 atoms, 48 k-points): 12 min on 16 vCPUs (AMD EPYC).", "pydefect, finite-size charge corrections, 7 runs: 2 s each on 4 vCPUs (AMD EPYC), summing to 14 s.", "Its runs, timed or not, include those on the perfect crystal, and the semilocal search for the defect's structures."]}}